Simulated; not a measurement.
{"formula": "HfCrZn4", "space_group": "F-43m", "property": "plasma frequency and Fermi velocity", "method": {"name": "r²SCAN", "program": "The DFT code and BoltzTraP2 26.3.1", "known_error": "In our tests on 28 metals, its plasma frequencies missed the measured ones by 13% in the median and were mostly too high, most of all in the magnets Fe and FeSn, at 1.7 and 2.6 times the measured."}, "notes": ["BoltzTraP2 interpolated the bands from 84 irreducible k-points. The sums over the Fermi surface are at 300 K, without spin–orbit coupling. The plasma frequency is Drude's, unscreened. All electrons are taken to have one mean free path λ, which isn't calculated. Correlations that make electrons heavier are left out.", "These are the figures of the magnetic order that is given, and can change much with that order.", "The remaining notes are on the crystal's structure and ground state.", "r²SCAN puts the magnetic metals Cr, Fe and Co too low in energy beside many of their compounds, so one that has been made can seem unstable, most of all where that element is among its competing phases.", "r²SCAN can give a metal moments that are too large, or that the real one lacks, and can choose the wrong order."], "structure": {"cell": {"a": 7.096}, "sites": [["Hf", "4a", 0, 0, 0], ["Cr", "4c", 0.25, 0.25, 0.25], ["Zn", "16e", 0.6246, 0.6246, 0.6246]], "relaxed_in": "r²SCAN", "starting_structure": "a calculated one from the Alexandria database"}, "values": {"plasma_frequency_eV": 2.7, "rms_fermi_velocity_1e5_m_per_s": 2.49, "resistivity_times_mean_free_path_1e-16_ohm_m2": 20.1, "spin_polarisation_of_current_percent": -100}, "ground_state": {"method": "r²SCAN", "program": "dft", "energy_above_hull_meV_per_atom": 70, "magnetic_order": "ferromagnetic"}, "notes_on_the_results": {"notes": ["The mean plasma frequency is 0.05 eV for the majority spin and 2.70 eV for the minority spin, which add in squares. In these sums the two spins have 0.00 and 0.67 states per eV and atom. With one relaxation time, the current's spin polarisation is 100%, in favour of the minority spin."]}, "run_times": {"this_property": ["r²SCAN single point with band energies, 2 runs (6 atoms, 1,024 k-points, spin-polarised): 16 s (bands at 35 k-points) and 28 s (bands at 84 k-points) on 4 vCPUs (AMD EPYC).", "r²SCAN single point with band energies (6 atoms, 1,024 k-points, bands at 320 k-points, spin-polarised): 22 s on 16 vCPUs (AMD EPYC).", "BoltzTraP2, band interpolation and Boltzmann transport, 2 runs (6 atoms): 4 s (6 bands, 35 irreducible k-points) and 6 s (7 bands, 84 irreducible k-points) on 4 vCPUs (Intel Xeon).", "Together these used 9.5 vCPU-minutes."]}}